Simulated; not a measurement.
{"formula": "CuAuTe4", "space_group": "P2/c", "property": "plasma frequency and Fermi velocity", "method": {"name": "r²SCAN+rVV10", "program": "The DFT code and BoltzTraP2 26.3.1", "known_error": "In our tests on 28 metals, its plasma frequencies missed the measured ones by 13% in the median and were mostly too high, most of all in the magnets Fe and FeSn, at 1.7 and 2.6 times the measured."}, "notes": ["BoltzTraP2 interpolated the bands from 1328 irreducible k-points. The sums over the Fermi surface are at 300 K, without spin–orbit coupling. The plasma frequency is Drude's, unscreened. All electrons are taken to have one mean free path λ, which isn't calculated. Correlations that make electrons heavier are left out.", "The remaining notes are on the crystal's structure and ground state.", "r²SCAN+rVV10 puts Cu's and Ag's filled d levels too high, so such a compound's gap is typically 0.6 to 1.1 eV too narrow, and can close."], "caution": "Some of these results are doubtful; see the notes after them.", "values": {"plasma_frequency_eV": 1.04, "rms_fermi_velocity_1e5_m_per_s": 4.05, "resistivity_times_mean_free_path_1e-16_ohm_m2": 198, "lowest_plasma_frequency_eV": 0.8, "highest_plasma_frequency_eV": 1.17, "resistivity_times_mean_free_path_along_best_axis_1e-16_ohm_m2": 165, "resistivity_times_mean_free_path_along_worst_axis_1e-16_ohm_m2": 301}, "structure": {"cell": {"a": 8.751, "b": 4.465, "c": 10.121, "beta": 125.91}, "sites": [["Cu", "2e", 0, 0.053, 0.25], ["Au", "2b", 0.5, 0.5, 0], ["Te", "4g", 0.1883, 0.4422, 0.4903], ["Te", "4g", 0.2937, 0.0808, 0.762]], "relaxed_in": "r²SCAN+rVV10", "starting_structure": "a calculated one, made by putting other elements into a structure from the Materials Project or the Crystallography Open Database and relaxing it with the learned potential PET-OMat"}, "ground_state": {"method": "r²SCAN+rVV10", "program": "dft", "energy_above_hull_meV_per_atom": 0, "magnetic_order": "none"}, "notes_on_the_results": {"notes": ["The plasma frequency is 1.17 eV at 16° from c, 1.12 at 16° from the normal to the bc plane and 0.80 along b, with a root mean square of 1.04. On their own k-mesh, these sums have 0.068 states per eV and atom at the Fermi level.", "The resistivity times λ is 165 × 10⁻¹⁶ Ω m² at 17° from a, 172 at 17° from the normal to the ab plane and 301 along b, with a harmonic mean of 198.", "In this method it has few carriers, whose number rests on a slight overlap of the bands, so these figures are only rough."]}, "run_times": {"this_property": ["r²SCAN+rVV10 single point with band energies, 8 runs (12 atoms, 144 k-points): from 15 s (bands at 77 k-points) to 51 s (bands at 492 k-points) on 16 vCPUs (AMD EPYC), summing to 4.7 min.", "BoltzTraP2, band interpolation and Boltzmann transport, 4 runs (12 atoms, 4 bands): from 3 s (77 irreducible k-points) to 8 s (1,328 irreducible k-points) on 4 vCPUs (AMD EPYC), summing to 17 s.", "Together these used 76 vCPU-minutes."]}}